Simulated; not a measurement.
{"formula": "Tl2NpPu2S6", "space_group": "C2/m", "property": "relaxed structure and formation energy", "method": {"name": "r²SCAN+rVV10", "program": "dft", "known_error": "On compounds of Pa to Cm in our tests, with or without rVV10, it missed over 50 measured formation enthalpies by 0.07 to 0.08 eV per atom and 147 volumes by 2.2% on average."}, "notes": ["A learned potential took the relaxation's first steps, and DFT finished it. No distortion of lower symmetry was looked for, except any that an order of spins or orbitals brings, so the crystal may be unstable against one.", "The hull is built from a list of measured and predicted phases of these elements, in the same method. Most of those were relaxed by a learned potential and then loosely by DFT, which in a few left the potential's cell as it was.", "In our tests the cohesive energies of Th to Cm missed by up to 1 eV per atom.", "Without spin–orbit coupling, which lowers free atoms of Tl, Pb, Bi and Po, the cohesive energy is too high.", "The density takes Pu's mass number as 244.", "A label such as S1 counts that element's sites, in the structure's order.", "Our list of phases has no other structure of this formula, so none was compared.", "A partly filled 5f shell has several states in r²SCAN, and a calculation can end in one that is up to 0.1 eV per atom above the lowest, with another gap and another ranking of the magnetic orders.", "The moments on neptunium and plutonium are the spins alone, without the orbital moment, which opposes the spin and is usually as large or larger. The real moments on neptunium and plutonium, and their order, may be quite different, or they may vanish. With five 5f electrons plutonium's real moment is about 1 μB at most, and with six it is zero, so a larger spin here doesn't mean a larger real moment.", "Neptunium and plutonium have no stable isotopes, so this crystal is radioactive.", "r²SCAN+rVV10 can choose the wrong magnetic order, or give one to a crystal that really has none."], "caution": "Some of these results are doubtful; see the notes after them.", "structure": {"cell": {"a": 7.09, "b": 12.168, "c": 7.722, "beta": 108.01}, "sites": [["Tl", "4g", 0, 0.1691, 0], ["Np", "2c", 0, 0, 0.5], ["Pu", "4h", 0, 0.3338, 0.5], ["S", "4i", 0.255, 0, 0.3022], ["S", "8j", 0.2284, 0.1638, 0.6967]], "relaxed_in": "r²SCAN+rVV10", "before_relaxation": {"source": "a calculated one from the Alexandria database", "space_group": "C2/m", "cell": {"a": 7.001, "b": 12.108, "c": 7.845, "beta": 107.44}, "sites": [["Tl", "4g", 0, 0.168, 0], ["Np", "2c", 0, 0, 0.5], ["Pu", "4h", 0, 0.3339, 0.5], ["S", "4i", 0.2618, 0, 0.3087], ["S", "8j", 0.227, 0.165, 0.6899]]}}, "values": {"formation_energy_eV_per_atom": -1.587, "energy_above_hull_meV_per_atom": 46, "cohesive_energy_eV_per_atom": 4.81, "band_gap_eV": 0.58, "gap_is_direct": false, "least_direct_gap_eV": 0.6, "density_g_per_cm3": 6.95, "volume_Å3_per_atom": 28.8, "magnetic_order": "ferromagnetic", "kind_of_order_is_decided_in_this_method": false, "net_moment_μB_per_formula_unit": 13.0, "dimensions_of_bonding": 3, "is_polar": false, "nearest_neighbours_Å": {"Np–S": 2.7, "Pu–S": 2.77, "Tl–S": 3.22}, "neighbours": {"Tl": "6 S (2 at 3.22, 2 at 3.23 and 2 at 3.25 Å) [TlS₆ octahedron, angles 76 to 103°]", "Np": "6 S (2 at 2.70 and 4 at 2.72 Å) [NpS₆ octahedron, angles 86 to 94°]", "Pu": "6 S (2 at 2.77, 2 at 2.79 and 2 at 2.80 Å) [PuS₆ octahedron, angles 83 to 96°]", "S1": "1 Np at 2.70 Å, 2 Pu at 2.79 Å and 2 Tl at 3.22 Å", "S2": "1 Np at 2.72 Å, 2 Pu at 2.77 and 2.80 Å and 2 Tl at 3.23 and 3.25 Å"}, "lowest_mixture_of_other_formulas": [{"formula": "Tl4NpS4", "space_group": "C2/m", "share_of_atoms": 0.409, "formation_energy_eV_per_atom": -0.96, "structure_is_from": "Alexandria"}, {"formula": "NpPu2S5", "space_group": "Pnma", "share_of_atoms": 0.364, "formation_energy_eV_per_atom": -2.064, "structure_is_by_analogy": true}, {"formula": "Pu2S3", "space_group": "Pnma", "share_of_atoms": 0.227, "formation_energy_eV_per_atom": -2.157, "structure_is_by_analogy": true}], "energy_above_that_mixture_meV_per_atom": 46}, "notes_on_the_results": {"notes": ["Through its 6 S, Tl shares edges with 3 Tl, 2 Np and 4 Pu, and corners with 2 Np and 4 Pu. Through its 6 S, Np shares edges with 4 Tl and 6 Pu, and corners with 4 Tl. Through its 6 S, Pu shares edges with 4 Tl, 3 Np and 3 Pu, and corners with 4 Tl.", "The formation energy is relative to hcp Tl, α-Np, distorted δ-Pu (not its usual form, antiferromagnetic in r²SCAN+rVV10, unlike the real metal) and orthorhombic S₈.", "The magnetic order is undecided, since the states that were compared may fill their orbitals differently.", "The band gap is indirect, from the zone-boundary point k = (0.5, 0.5, 0) to Γ. Both edges of the gap belong to the majority spin. The least direct gap within one spin lies at a point near k = (0.17, 0, −0.17). r²SCAN puts the filled 5f levels of neptunium and plutonium too high and the empty ones too low, so the real gap may be much wider than r²SCAN's. The calculation leaves out spin–orbit coupling, which may narrow or close its gap. In our tests on 202 insulators with thallium, it took 0.15 eV off the gap in the median, and up to 1.0. Here k is in the reciprocal axes of the conventional cell.", "Its bands and formation energy have no values with spin–orbit coupling, since the further runs for that didn't find the crystal's gap again, even without the coupling. In r²SCAN+rVV10 their gaps are 0.35 eV with it and 0.49 eV without it, on their own k-mesh."]}, "run_times": {"relaxation_and_ground_state": ["The learned potential PET-OMat, first guess at the structure, which DFT may not use (11 atoms): 8 s on 4 vCPUs (AMD EPYC).", "r²SCAN+rVV10 single point, 5 runs (11 atoms, spin-polarised): from 1.7 min (36 k-points, light settings) to 11 min (32 k-points) on 4 vCPUs (Intel Xeon), summing to 23 min.", "r²SCAN+rVV10 single point, 11 runs (spin-polarised): from 70 s (22 atoms, 20 k-points, light settings) to 23 min (22 atoms, 72 k-points) on 16 vCPUs (Intel Xeon), summing to 54 min.", "r²SCAN+rVV10 relaxation, with its SCF unconverged, 4 runs (spin-polarised): from 2.2 min (11 atoms, 63 k-points) to 5.1 min (22 atoms, 72 k-points) on 16 vCPUs (Intel Xeon), summing to 14 min.", "r²SCAN+rVV10 relaxation, 2 runs (11 atoms, spin-polarised): 6.2 min (135 k-points, 2 steps) and 14 min (63 k-points, 10 steps) on 16 vCPUs (Intel Xeon).", "r²SCAN+rVV10 relaxation, 2 runs (22 atoms, spin-polarised): 15 min (32 k-points, 7 steps) and 20 min (72 k-points, 2 steps) on 32 vCPUs (Intel Xeon).", "r²SCAN+rVV10 single point with band energies, 4 runs (11 atoms, spin-polarised): from 70 s (36 k-points, bands at 16 k-points) to 6.1 min (135 k-points, bands at 58 k-points) on 16 vCPUs (Intel Xeon), summing to 17 min.", "r²SCAN+rVV10+SOC single point with band energies, 2 runs (11 atoms, 36 k-points): 3.1 min (bands at 16 k-points) and 7.2 min (with a search for the band edges over many further k-points) on 16 vCPUs (Intel Xeon).", "Together these used 51 vCPU-hours."]}}